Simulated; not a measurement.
{"property": "how strain changes a point defect's energies", "host": "C11b MoSi2", "formula": "MoSi2", "defect": "Au on a site of Mo", "symbol": "Au_Mo", "method": "Plane-wave PAW DFT, in a supercell of 108 sites with 6×6×4 k-points, Methfessel–Paxton smearing of 0.2 eV and the defect's own symmetry, at 0 K and without vibrations, dispersion or spin–orbit coupling. It started on that site and was rattled and relaxed, and no other site was searched. PBEsol relaxed the atoms to 0.005 eV/Å without strain, and to 0.01 at each strain of the series. r²SCAN and RPBE each moved the atoms again, without strain. Each method has its own lattice and elastic constants, and its cutoff's middle is 390 eV in PBEsol, 450 eV in r²SCAN and 390 eV in RPBE. Each relaxed cell was searched for lower electronic states of that symmetry. A strained one starts from the unstrained structure and magnetic order, so another form may come lower under strain. Dipoles come from the stress less the perfect supercell's, averaged over the defect's own symmetry.", "known_error": "On about 4×4×4 k-points the main method (PBEsol, or RPBE in Fe, Co and Ni) missed 63 measured volumes of solutes and vacancies in elemental metals by just over 25% of their mean size on average, with every clear sign right, which narrowly fails a mark that was set beforehand. It was worst in iron and for both vacancies that were checked, whose contractions came out about twice the measured ones. No compound was checked. The series' departures from straight lines depend on the k-mesh, and are unsure.", "definitions": "Strain and stress are positive in tension. The conventional cell's a lies along x and its b in the plane of x and y, and tensors are listed as xx, yy, zz, yz, xz and xy. The elastic dipole is minus the formation energy's slope in the strain, with the atoms' chemical potentials fixed. The relaxation volume is that energy's slope in the pressure, where 1 Å³ is 6.24 meV/GPa. It's the crystal's change of volume at a fixed number of sites. An atom's listed neighbours are only its nearest, and may leave out bonds that are over about a tenth longer. Under biaxial strain the crystal is a film on the named plane with a free face, and under uniaxial stress a bar along the named direction with free sides, both by linear elasticity.", "notes": ["In this host the slopes under biaxial strain or uniaxial stress may depend on the k-mesh. In three of eight repeats on a finer k-mesh in non-cubic metals, a single defect's slope under biaxial strain or uniaxial stress moved by 12 to 17%, while its volume held."], "host_crystal": {"space_group": "I4/mmm", "a_b_c_Å": {"PBEsol": [3.19, 3.19, 7.82], "r²SCAN": [3.202, 3.202, 7.818], "RPBE": [3.231, 3.231, 7.904]}, "volume_per_atom_Å3": {"PBEsol": 13.27, "r²SCAN": 13.36, "RPBE": 13.75}, "bulk_modulus_GPa": {"PBEsol": 219, "r²SCAN": 218, "RPBE": 198}, "elastic_constants_in_PBEsol_GPa": {"C11": 416, "C12": 121, "C13": 95, "C33": 523, "C44": 206, "C66": 201}}, "structure_in_PBEsol": {"point_group_within_0.04_Å": "4/mmm", "in_words": "One Au has 10 Si at 2.67 to 2.71 Å, and lies on a site of Mo, which in the perfect crystal has 10 neighbours at a mean 2.60 Å.", "nearest_atoms_Å": ["Au 0.00 0.00 0.00", "Si 1.65 -1.65 -1.30", "Si 1.65 -1.65 1.30", "Si -1.65 1.65 -1.30", "Si -1.65 1.65 1.30", "Si -1.65 -1.65 -1.30", "Si -1.65 -1.65 1.30", "Si 1.65 1.65 -1.30", "Si 1.65 1.65 1.30", "Si 0.00 0.00 2.71", "Si 0.00 0.00 -2.71"]}, "Bader_charges_and_volumes_in_PBEsol": "Au -0.94 e and 18.6 Å³; the perfect host's Mo +0.04 e and 14.7 Å³; the perfect host's Si -0.02 e and 12.6 Å³", "elastic_dipole_eV": {"PBEsol": [10.3, 10.3, 3.7, 0.0, 0.0, 0.0], "r²SCAN": [10.7, 10.7, 3.4, 0.0, 0.0, 0.0], "RPBE": [10.5, 10.5, 4.3, 0.0, 0.0, 0.0]}, "relaxation_volume_Å3": {"PBEsol": 6.1, "r²SCAN": 6.4, "RPBE": 7.0}, "slopes_of_the_formation_energy": {"meV_per_%_of_biaxial_strain": {"(0 0 1)": {"PBEsol": -192, "r²SCAN": -202, "RPBE": -194}}, "meV_per_%_of_strain_under_uniaxial_stress": {"[1 0 0]": {"PBEsol": -71, "r²SCAN": -77, "RPBE": -73}}}, "agreement_of_the_methods": "Each of the defect's volumes and slopes has 3 methods. Of the 3 that aren't close to zero, they agree on every sign, and their range is a median 7% of the largest size.", "series_in_PBEsol": {"hydrostatic_pressure": {"volume_change_%": [-1.5, 0.0, 1.5], "pressure_GPa": [3.39, 0.0, -3.16], "defect": {"change_in_formation_energy_meV": [126, 0, -126], "mean_distance_from_Au_to_its_10_nearest_Si_Å": [2.665, 2.68, 2.695]}}, "biaxial_strain_on_(0 0 1)": {"strain_%": [-2.0, -1.0, 0.0, 1.0, 2.0], "stress_GPa": [-10.84, -5.22, 0.0, 4.82, 9.27], "volume_change_per_unit_strain": 1.64, "defect": {"change_in_formation_energy_meV": [352, 184, 0, -200, -416], "mean_distance_from_Au_to_its_10_nearest_Si_Å": [2.656, 2.668, 2.68, 2.693, 2.706]}}, "uniaxial_stress_along_[1 0 0]": {"strain_%": [-1.0, 0.0, 1.0], "stress_GPa": [-3.78, 0.0, 3.65], "volume_change_per_unit_strain": 0.61, "defect": {"change_in_formation_energy_meV": [62, 0, -80], "mean_distance_from_Au_to_its_10_nearest_Si_Å": [2.675, 2.68, 2.685]}}}, "run_times": ["PBEsol relaxation, in the DFT code (108 atoms): 14 s on 32 vCPUs (AMD EPYC).", "PBEsol relaxation and search for lower states of the perfect supercell, in the DFT code (108 atoms): 67 s on 32 vCPUs (AMD EPYC).", "PBEsol relaxation and search for lower states, in the DFT code (108 atoms): 92 s on 32 vCPUs (AMD EPYC).", "PBEsol relaxations and searches for lower states under strain of the perfect supercell, in the DFT code, 3 runs (108 atoms): 133 to 243 s each on 32 vCPUs (AMD EPYC).", "PBEsol relaxations and searches for lower states under strain, in the DFT code, 3 runs (108 atoms): 199 to 1,382 s each on 32 vCPUs (AMD EPYC, Intel Xeon).", "r²SCAN relaxation and search for lower states of the perfect supercell, in the DFT code (108 atoms): 162 s on 32 vCPUs (AMD EPYC).", "r²SCAN relaxation and search for lower states, in the DFT code (108 atoms): 289 s on 32 vCPUs (Intel Xeon).", "RPBE relaxation and search for lower states of the perfect supercell, in the DFT code (108 atoms): 75 s on 32 vCPUs (AMD EPYC).", "RPBE relaxation and search for lower states, in the DFT code (108 atoms): 100 s on 32 vCPUs (AMD EPYC)."]}